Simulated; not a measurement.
{"formula": "CsBrF4", "space_group": "Immm", "property": "band gap", "method": {"name": "HSE06, without phonons or spin–orbit coupling, but for the values that name the coupling", "program": "dft", "known_error": "In our tests on ten ionic halides to which it gave 4 to 6 eV, HSE06 was 1.1 to 2.6 eV narrower than the measured band gap."}, "notes": ["Coordinates of k are in the reciprocal axes of the conventional cell."], "values": {"band_gap_eV": 5.17, "gap_type": "direct", "valence_top_at": "zone-boundary point k = (0, 0, 1)", "conduction_bottom_at": "zone-boundary point k = (0, 0, 1)", "least_direct_gap_eV": 5.17, "band_gap_with_spin_orbit_eV": 5.13}, "structure": {"cell": {"a": 5.538, "b": 6.924, "c": 12.302}, "sites": [["Cs", "4i", 0, 0, 0.2164], ["Br", "2b", 0, 0.5, 0.5], ["Br", "2d", 0.5, 0, 0.5], ["F", "4g", 0, 0.2247, 0], ["F", "4j", 0.5, 0, 0.3436], ["F", "8l", 0, 0.308, 0.3881]], "relaxed_in": "r²SCAN", "starting_structure": "a calculated one from the Materials Project"}, "ground_state": {"method": "r²SCAN", "program": "dft", "energy_above_hull_meV_per_atom": 0, "band_gap_eV": 3.86, "magnetic_order": "none"}, "notes_on_the_results": {"notes": ["The gap with spin–orbit coupling is HSE06's, less the 0.04 eV that the coupling takes from the gap in r²SCAN on this structure."]}, "run_times": {"this_property": ["HSE06 single point with band energies (12 atoms, 32 k-points, bands at 3 k-points): 15 s on 16 vCPUs (AMD EPYC).", "r²SCAN+SOC single point with band energies (12 atoms, 48 k-points, with a search for the band edges over many further k-points): 10 s on 16 vCPUs (AMD EPYC).", "Together these used 6.7 vCPU-minutes.", "Of these, the runs added for a study of the band edges with spin–orbit coupling (methods run: r²SCAN+SOC) used 2.7 vCPU-minutes.", "A calculation may also rest on runs that weren't added for it."]}}